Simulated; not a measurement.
{"formula": "Sr2CoO4", "space_group": "C2/m", "property": "electric field gradients and quadrupole couplings", "method": {"name": "r²SCAN+U (U = 2.3 eV on Co)", "program": "dft", "known_error": "In our tests on 74 crystals, none a known magnet or with a U, 83 quadrupole couplings lay typically 10% from the measured ones, but small ones can be far off, and in four salts with nearly degenerate d orbitals Fe's Mössbauer splittings were mostly 1.6 to 3 times too large."}, "notes": ["The gradients are for atoms at rest. Vzz is the tensor's principal value of largest size. A coupling is the size of eQVzz/h, for the isotope's tabulated quadrupole moment Q (Stone, IAEA, INDC(NDS)-0833, 2021). A site's number counts its element's sites in the structure's order.", "The gradients are those of the magnetic state, whose order, uneven filling of the orbitals or slight distortion can give a site a gradient or an asymmetry that the structure's symmetry forbids. Where it makes a site's atoms differ, the largest is given. An NQR line leaves out the hyperfine field of that order, which would split it.", "The remaining notes are on the crystal's structure and ground state.", "r²SCAN+U can choose the wrong magnetic order, or give one to a crystal that really has none."], "caution": "The crystal's structure or ground state is in some doubt; see the notes after the results.", "structure": {"cell": {"a": 12.921, "b": 3.905, "c": 7.62, "beta": 107.19}, "sites": [["Sr", "4i", 0.3586, 0, 0.1753], ["Sr", "4i", 0.3583, 0, 0.683], ["Co", "2a", 0, 0, 0], ["Co", "2c", 0, 0, 0.5], ["O", "2b", 0, 0.5, 0], ["O", "2d", 0, 0.5, 0.5], ["O", "4i", 0.0005, 0, 0.766], ["O", "4i", 0.1528, 0, 0.5751], ["O", "4i", 0.1599, 0, 0.0818]], "relaxed_in": "r²SCAN+U (U = 2.3 eV on Co)", "starting_structure": "a calculated one from the Materials Project"}, "values": {"sites": {"Sr1": {"Vzz_1e21_V_per_m2": -2.78, "asymmetry": 0.43, "isotope": "87Sr", "quadrupole_coupling_size_MHz": 20.5, "highest_NQR_line_MHz": 3.37}, "Sr2": {"Vzz_1e21_V_per_m2": -1.25, "asymmetry": 0.76, "isotope": "87Sr", "quadrupole_coupling_size_MHz": 9.24, "highest_NQR_line_MHz": 1.47}, "Co1": {"Vzz_1e21_V_per_m2": 13.2, "asymmetry": 0.05, "Vzz_axis": "along c (towards a neighbouring O)", "isotope": "59Co", "quadrupole_coupling_size_MHz": 134, "highest_NQR_line_MHz": 28.7}, "Co2": {"Vzz_1e21_V_per_m2": 11.2, "asymmetry": 0.28, "Vzz_axis": "towards a neighbouring O", "isotope": "59Co", "quadrupole_coupling_size_MHz": 114, "highest_NQR_line_MHz": 24.2}, "O1": {"Vzz_1e21_V_per_m2": 15.4, "asymmetry": 0.18, "isotope": "17O", "quadrupole_coupling_size_MHz": 9.51, "highest_NQR_line_MHz": 2.83}, "O2": {"Vzz_1e21_V_per_m2": 13.2, "asymmetry": 0.08, "isotope": "17O", "quadrupole_coupling_size_MHz": 8.14, "highest_NQR_line_MHz": 2.44}, "O3": {"Vzz_1e21_V_per_m2": 10.8, "asymmetry": 0.04, "isotope": "17O", "quadrupole_coupling_size_MHz": 6.71, "highest_NQR_line_MHz": 2.01}, "O4": {"Vzz_1e21_V_per_m2": 5.76, "asymmetry": 0.35, "isotope": "17O", "quadrupole_coupling_size_MHz": 3.56, "highest_NQR_line_MHz": 1.04}, "O5": {"Vzz_1e21_V_per_m2": 10.3, "asymmetry": 0.07, "isotope": "17O", "quadrupole_coupling_size_MHz": 6.37, "highest_NQR_line_MHz": 1.91}}}, "ground_state": {"method": "r²SCAN+U", "program": "dft", "energy_above_hull_meV_per_atom": 6, "magnetic_order": "ferromagnetic", "kind_of_order_is_decided_in_this_method": false}, "notes_on_the_results": {"notes": ["By Löwdin's projections, Co1's d orbitals hold 6.94 electrons, and dxy + dx²−y² − (dxz + dyz)/2 − dz² is +0.66, with z along the axis of Vzz; Co2's d orbitals hold 6.90 electrons, and dxy + dx²−y² − (dxz + dyz)/2 − dz² is +0.59, with z along the axis of Vzz. These counts move charge from anions to cations, so they compare only between sites with like neighbours, and to about 0.03 electron. A positive imbalance makes Vzz more positive, but uneven p orbitals, which aren't counted, often outweigh it.", "At Sr1, Sr2, O1, O2, O3, O4 and O5, a coarser mesh of k-points may change the gradient by up to a quarter, or by 0.04 × 10²¹ V/m² where it is small.", "The remaining notes are on the crystal's structure and ground state.", "Another structure of this formula, one from the Materials Project in space group C2/m too but with its atoms arranged differently, lies 5 meV per atom below the crystal.", "The magnetic order is undecided, since the lowest states are too close to rank with confidence.", "The electrons with a U may settle in several states, and this is the lowest that a search found in this cell.", "The crystal comes out as a metal with its U, which suits insulators: a U favours moments, and an order of charges or orbitals that would open a gap can be missed."]}, "run_times": {"this_property": ["r²SCAN+U single point with electric field gradients, 2 runs (14 atoms, spin-polarised): 29 s (525 k-points) and 49 s (1,125 k-points) on 16 vCPUs (AMD EPYC).", "r²SCAN+U single point (14 atoms, 640 k-points, spin-polarised): 41 s on 16 vCPUs (AMD EPYC).", "Together these used 32 vCPU-minutes."]}}